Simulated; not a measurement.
{"formula": "Mg6TiO8", "space_group": "Fm-3m", "property": "point defect", "of": {"defect": "N on O's site", "site": ["O", "24e", 0.2319, 0, 0]}, "method": {"name": "r²SCAN supercell at one k-point, searched from several starting structures in PBEsol, relaxed in VASP, given its energies by single points in our DFT code, corrected for its size, and set against HSE06's band edges", "program": "VASP 6.6.1 for the supercells' structures, with our DFT code for their energies, our DFT code for the band edges and the permittivity, and pydefect 0.10.1 for the correction", "known_error": "Twenty-four acceptors' levels were 0.26 eV from measured ones on average, and mostly too deep; formation energies were 0.5 eV off for Schottky and Frenkel pairs, nearly all in halides, and a like calculation of neutral oxygen vacancies was 0.8 eV off. All those tests but the oxygen vacancies' had VASP's energies for the supercells, and not our DFT code's. The cells weren't relaxed again in our DFT code, which would usually change the energies only slightly. A capture's relaxation and emission peak are more sensitive to that."}, "notes": ["The remaining notes are on the crystal's structure and ground state.", "In a wide-gap oxide of Ti, V, Nb, Ta, Mo or W, the gap in r²SCAN is typically 0 to 15% below the measured edge of absorption, by our tests."], "caution": "Some of these results are doubtful; see the notes after them.", "values": {"host_band_gap_eV": 5.47, "stable_charges": [3, 2, 1, 0, -1], "transition_levels": [{"charges": "+3/+2", "above_valence_band_eV": 0.0, "below_conduction_band_eV": 5.47}, {"charges": "+2/+1", "above_valence_band_eV": 0.57, "below_conduction_band_eV": 4.9}, {"charges": "+1/0", "above_valence_band_eV": 1.29, "below_conduction_band_eV": 4.18}, {"charges": "0/-1", "above_valence_band_eV": 2.28, "below_conduction_band_eV": 3.19}], "formation_energy_with_fermi_level_at_valence_band_top_eV": {"+3": 1.18, "+2": 1.18, "+1": 1.75, "0": 3.05, "-1": 5.33}, "formation_energy_with_fermi_level_in_mid_gap_eV": 2.59, "growth_for_these_energies": {"favours_the_defect": "most", "chemical_potentials_from_elements_at_0_K_eV": {"N": -1.03, "O": -3.7}, "in_equilibrium_with": ["the phases into which the crystal would decompose, in its place", "N₂ gas at 1000 K and 1 bar", "solid MgO from the Materials Project", "solid MgTiO₃ from the Materials Project", "solid TiN from the Materials Project"]}, "unpaired_electrons": {"+3": 0, "+2": null, "+1": 2, "0": 1, "-1": 0}, "capture_of_a_carrier": {"charge_before": 0, "captures": "electron", "zero_phonon_line_eV": 3.19, "relaxation_energy_eV": 1.12, "mean_phonon_energy_meV": 75, "huang_rhys_factor": null, "classical_barrier_to_nonradiative_capture_eV": null, "emission_peak_if_radiative_eV": 2.07, "emission_width_at_300_K_eV": 0.72}}, "structure": {"cell": {"a": 8.427}, "sites": [["Mg", "24d", 0, 0.25, 0.25], ["Ti", "4a", 0, 0, 0], ["O", "8c", 0.25, 0.25, 0.25], ["O", "24e", 0.2319, 0, 0]], "relaxed_in": "r²SCAN", "starting_structure": "a calculated one, made by putting other elements into a structure from the Materials Project or the Crystallography Open Database and relaxing it with the learned potential PET-OMat"}, "ground_state": {"method": "r²SCAN", "program": "our DFT code", "energy_above_hull_meV_per_atom": 32, "magnetic_order": "none"}, "notes_on_the_results": {"notes": ["Charges from +3 to −1 were calculated, in a supercell of 90 atoms whose images lie 10.3 Å apart. There, at one mean-value k-point, away from Γ, VASP relaxed 22 defect structures with PBEsol, and then, with r²SCAN, the best at each charge that the defect held. A relaxation stops, often at its first step in the second functional, once it is predicted to gain under 4 meV more in the first or 8 meV in the second, and that gain is counted. One that runs out of steps may have up to 50 meV left. The size correction (after Kumagai and Oba) uses a static permittivity of 11.9. Of two sites it is on the one that is lowest at a charge of −1, by 0.37 eV in PBEsol. Its other charges were started only there, and on another site its levels may differ.", "Aligned by the mean electrostatic potential, HSE06's valence-band top lies 0.80 eV below r²SCAN's, and its conduction-band bottom 0.55 eV above r²SCAN's, whose gap is 4.12 eV with the supercell's settings. Unless it is said below, a deep level stays put while those edges move, so its depth changes by that edge's shift.", "The formation energies and levels are from single points in our DFT code with r²SCAN, at the same k-point, on the structures that VASP relaxed: the perfect cell's and the defect's at charges of +3, +2, +1, 0 and −1. The elements' energies are our DFT code's too, as the chemical potentials are. The structures, the spins, the orbitals that decide which states count and the relaxation that follows a capture are VASP's. So are r²SCAN's own gap and band edges above, and the energy by which the perfect crystal traps a carrier, which therefore compares only roughly with the energies here.", "At a charge of −1, it has 1 Ti at 1.83 Å and 4 Mg at 2.10 Å, where O had 1 Ti at 1.95 Å and 4 Mg at 2.11 Å. At a charge of 0, with one unpaired electron and 65% of the atoms' spin on one N, it has 1 Ti at 1.95 Å and 4 Mg at 2.17 Å, where O had 1 Ti at 1.95 Å and 4 Mg at 2.11 Å. At a charge of +1, with two unpaired electrons and 72% of the atoms' spin on one N, it has 4 Mg at 2.22 Å and 1 Ti at 2.25 Å, where O had 1 Ti at 1.95 Å and 4 Mg at 2.11 Å. At a charge of +2, with three unpaired electrons and 61% of the atoms' spin on one N, it has 4 Mg at 2.30 Å and 1 Ti at 2.39 Å, where O had 1 Ti at 1.95 Å and 4 Mg at 2.11 Å, and lies 0.3 Å off the site. At a charge of +3, it has 1 O at 1.32 Å, 1 Mg at 1.92 Å and 1 Ti at 1.92 Å, where O had 1 Ti at 1.95 Å and 4 Mg at 2.11 Å (of which 3 Mg are now 2.81 to 3.72 Å away), and lies 1.6 Å off the site.", "These energies put the crystal 32 meV per atom above its competing phases of other formulas, so it is taken as level with them, which narrows the chemical potentials' range or fixes them.", "At a charge of 0 the defect can capture an electron from the conduction-band bottom, which frees 3.19 eV. The atoms then move, by 1.2 amu^½ Å in mass-weighted distance, and give 1.12 eV to phonons, so the emission peaks at 2.07 eV. Of that relaxation, 0.44 eV is the correction for the cell's size, mostly for the ions' polarisation beyond it. The motion and its forces are only those within the cell. By the forces that set off that motion, the phonons' mean energy is 75 meV. That makes the band 0.68 eV wide at half its height in the cold, and 0.72 eV at 300 K. The classical barrier to capture and the Huang–Rhys factor are too sensitive to the small forces that were left on the initial structure to be given. Any error in HSE06's gap passes into these energies. Stiff modes rule the phonons' mean energy, so a Huang–Rhys factor made from it would be a lower bound. The electron is taken from its band's edge, though by this method it first traps itself in this crystal, by 0.86 eV, which would lower the zero-phonon line by as much. In our tests in GaN, this method's emission peaks were 0.15 to 0.9 eV too low.", "The spin isn't settled, since with one unpaired electron the charge of +2 lies only about 0.07 eV higher than with three. That near the valence-band top, and at so high a charge, (+3/+2) may not lie in the gap at all, given the error of the correction for the cell's size.", "N₂ and O₂ are taken as no richer than at 1000 K and 1 bar, and all else is at 0 K. With the Fermi level less than 0.14 eV below the conduction-band bottom its energy is below zero, so it would form until it had pushed the Fermi level back.", "The size correction reaches 1.6 eV, so the energy at a charge of +3 is less sure. The level (+3/+2) lies inside r²SCAN's own valence band, and would leave the gap if it moved with that edge to HSE06's. The level (+2/+1) lies inside r²SCAN's own valence band, and would leave the gap if it moved with that edge to HSE06's. By this method, the last hole at a charge of +3 and +2 is bound hardly more deeply, if at all, than one that traps itself in the perfect crystal, which gains 0.58 eV with its self-interaction avoided. So it may belong or pass to the host, and those charges may not be stable. Each charge's spin was chosen at a k-point that splits degenerate levels, and in PBEsol unless another came close there, so a higher one may be the true one. Only the nearest neighbours are listed, so longer bonds may be left out. In such a compound of Ti, HSE06's gap may be too wide as well as too narrow, and the levels' depths err with it. The edges' error also passes into the formation energies of charged states, and of those with a shallow or localised carrier."]}, "run_times": {"this_property": ["Our DFT code, r²SCAN single point, 7 runs: from 7 s (15 atoms, 4×4×4 k-mesh) to 50 s (90 atoms, 1 k-point, spin-polarised, charged cell) on 4 vCPUs, summing to 3.3 min.", "Our DFT code, HSE06 single point with band energies (15 atoms, 4×4×4 k-mesh, bands at 1 k-point): 16 s on 16 vCPUs (AMD EPYC).", "Our DFT code, r²SCAN single point with band energies (15 atoms, 5×5×5 k-mesh, bands at 4 k-points): 6 s on 4 vCPUs (AMD EPYC).", "Our DFT code, r²SCAN DFPT Γ-point phonons, permittivity and Born charges with their ground state (15 atoms, 4×4×4 k-mesh, further k-points of its own for the field's response): 20 s on 16 vCPUs (AMD EPYC).", "pydefect, finite-size charge corrections, 26 runs: 2 to 3 s each on 4 vCPUs, summing to 66 s.", "Its runs, timed or not, include those on the perfect crystal, and any on an element, but not those behind its hull of competing phases."]}}